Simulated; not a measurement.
{"formula": "CsK2Sb", "space_group": "Fm-3m", "property": "point defect", "of": {"defect": "Sm on K's site"}, "method": {"name": "HSE06 supercell at one k-point, with the atoms held where r²SCAN+rVV10 left them after a search in PBEsol, and corrected for its size, with the 4f electrons of Sm held in the core, as many as Sm³⁺ has", "program": "VASP 6.6.1, with our DFT code for the band gap and the permittivities, and pydefect 0.10.1 for the correction", "known_error": "This sort of defect wasn't checked systematically, but donors' levels deeper than 0.1 eV were 0.3 eV from measured ones on average, and anion vacancies' 0.5 eV; any level at which the 4f shell of Sm gains or loses an electron is missing, and so is any charge that needs one."}, "notes": ["Charges from +2 to 0 were calculated, in a supercell of 48 atoms whose images lie 12.1 Å apart. There, at one mean-value k-point, away from Γ, VASP relaxed 13 defect structures with PBEsol, and then, with r²SCAN+rVV10, the best at each charge that the defect held. A relaxation stops, often at its first step in the second functional, once it is predicted to gain under 4 meV more in the first or 8 meV in the second, and that gain is counted. One that runs out of steps may have up to 50 meV left. The size correction (after Kumagai and Oba) uses a static permittivity of 13.3.", "Each charge's spin was chosen at a k-point that splits degenerate levels, and in PBEsol unless another came close there, so a higher one may be the true one. Only the nearest neighbours are listed, so longer bonds may be left out.", "The remaining notes are on the crystal's structure and ground state.", "The gap in r²SCAN+rVV10 is typically 20 to 30% too narrow, by our tests.", "With spin–orbit coupling a gap in r²SCAN+rVV10 is usually too narrow, so it needn't be nearer the real one than the gap without."], "caution": "Some of these results are doubtful; see the notes after them.", "values": {"host_band_gap_eV": 1.77, "stable_charges": null, "transition_levels": [{"charges": "+2/+1", "above_valence_band_eV": null, "below_conduction_band_eV": null}, {"charges": "+1/0", "above_valence_band_eV": null, "below_conduction_band_eV": null}]}, "structure": {"cell": {"a": 8.547}, "sites": [["Cs", "4a", 0, 0, 0], ["K", "8c", 0.25, 0.25, 0.25], ["Sb", "4b", 0.5, 0.5, 0.5]], "relaxed_in": "r²SCAN+rVV10", "starting_structure": "a calculated one from the Materials Project"}, "ground_state": {"method": "r²SCAN+rVV10", "program": "our DFT code", "energy_above_hull_meV_per_atom": 0, "magnetic_order": "none"}, "notes_on_the_results": {"notes": ["VASP then ran HSE06 on four of the defect's structures and on the perfect cell, with the atoms held. Those are the states that were stable in r²SCAN or might become so, and the hybrid hasn't tested any other charge. The valence-band top is the perfect cell's highest level, moved by r²SCAN's step from its k-point to the true top, and the gap of 1.8 eV is HSE06's by our DFT code. These values leave out spin–orbit coupling, which narrows the ground state's gap by 0.15 eV.", "As the Fermi level rises through the gap, the defect's charge seems to go from +2 to +1, then 0. (+2/+1) isn't settled: at a charge of +1, the study in r²SCAN, with self-interaction taken out, traps its electron, and the hybrid binds it less than that study does, and by under 0.6 eV if at all, on a structure from that study. Whatever that state's energy, the charges +2 and 0 cross 1.68 eV above the valence-band top and 0.09 eV below the conduction-band bottom. (+1/0) isn't settled: at a charge of +1, the study in r²SCAN, with self-interaction taken out, traps its electron, and the hybrid binds it less than that study does, and by under 0.6 eV if at all, on a structure from that study. The charge of 0 may not be stable at all, since the state at a charge of +1 may lie lower. No negative state was found to be stable in the gap.", "Counting from the valence-band top, the study from r²SCAN+rVV10's energies, in the same gap, has (+2/+1) at 1.24 eV; (+1/0) not settled. That study's energy at a charge of +1 isn't plain r²SCAN's, whose self-interaction tends to spread a carrier. The trapped electron's energy is taken from its orbital, as calculated in the same structure without that carrier.", "At a charge of +2, it has 4 Sb at 3.22 Å, 4 Cs at 3.86 Å and 6 K at 4.31 to 4.36 Å, where K had 4 Cs at 3.70 Å, 4 Sb at 3.70 Å and 6 K at 4.27 Å. At a charge of 0, with two unpaired electrons and 69% of the atoms' spin on one Sm, it has 4 Sb at 3.50 Å, 4 Cs at 3.56 Å and 6 K at 4.24 to 4.29 Å, where K had 4 Cs at 3.70 Å, 4 Sb at 3.70 Å and 6 K at 4.27 Å.", "With self-interaction taken out, the study in r²SCAN traps an electron 0.53 eV from the conduction-band bottom, at a charge of +1. Methods can differ by half an eV or more on such a carrier, even on one structure.", "The 4f electrons of Sm are held in the core, so any band edge, level or trapping that they would bring is left out. No run was made at a negative charge, since the search stops where PBEsol shows no level of the defect's own for more electrons, so such a state isn't ruled out.", "These further numbers aren't settled. A state at a charge of +1 isn't counted, since a carrier is bound less than in r²SCAN with its self-interaction taken out. If it is counted, then by HSE06's own states, at +2, +1 and 0, (+2/+1) lies 0.15 eV below the conduction-band bottom, and (+1/0) lies 0.03 eV below the conduction-band bottom."]}, "run_times": {"this_property": ["Our DFT code, r²SCAN single point, 2 runs (4 atoms): 3 s (4×4×4 k-mesh) and 3 s (6×6×6 k-mesh) on 4 vCPUs (AMD EPYC).", "Our DFT code, r²SCAN single point with band energies, 2 runs (4 atoms, 4×4×4 k-mesh): 3 s (bands at 11 k-points) and 4 s (bands at 32 k-points) on 4 vCPUs (AMD EPYC).", "Our DFT code, HSE06 single point with band energies (4 atoms, 4×4×4 k-mesh, bands at 1 k-point): 14 s on 16 vCPUs (AMD EPYC).", "Our DFT code, r²SCAN single point with band energies (4 atoms, 5×5×5 k-mesh, bands at 4 k-points): 5 s on 4 vCPUs (AMD EPYC).", "Our DFT code, r²SCAN DFPT Γ-point phonons, permittivity and Born charges with their ground state (4 atoms, 5×5×5 k-mesh, further k-points of its own for the field's response): 35 s on 4 vCPUs (AMD EPYC).", "pydefect, finite-size charge corrections, 17 runs: 2 to 4 s each on 4 vCPUs, summing to 37 s.", "Its runs, timed or not, include those on the perfect crystal, and the semilocal search for the defect's structures."]}}